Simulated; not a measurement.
{"formula": "K2CaSn2S4", "space_group": "C2/m", "property": "effective masses", "method": {"name": "r²SCAN+rVV10 without spin–orbit coupling or phonons, as the bare bands' conductivity masses, averaged over each edge's carriers at 300 K", "program": "The DFT code and BoltzTraP2 26.3.1", "known_error": "In our tests against HSE06 with spin–orbit coupling, r²SCAN's mean masses were 8% off for the electrons of 12 semiconductors and 13% off for the holes of nine, which were mostly too light."}, "notes": ["The layers lie in the ab plane.", "A carrier's mass is the harmonic mean over directions.", "The distance to the next band is the least at one k-point, among the states within 0.1 eV of the edge.", "Spin–orbit coupling on its heavy atoms can change the masses markedly.", "Coordinates of k are in the reciprocal axes of the conventional cell.", "The remaining notes are on the crystal's structure and ground state.", "The gap in r²SCAN+rVV10 is typically 20 to 30% too narrow, by our tests."], "values": {"electron_mass_mₑ": 0.49, "electron_masses_by_direction_mₑ": {"along b": 0.21, "at 6° from c": 0.98, "at 6° from the normal to the bc plane": 2.5}, "electron_mass_within_layers_mₑ": 0.37, "electron_density_of_states_mass_mₑ": 1.1, "effective_density_of_conduction_states_at_300_K_per_cm3": 2.8e+19, "conduction_bottom_at": "near k = (0.32, 0, 0.05)", "distance_to_the_next_conduction_band_eV": 0.84, "hole_mass_mₑ": 0.93, "hole_masses_by_direction_mₑ": {"along b": 0.62, "at 2° from the normal to the ab plane": 0.76, "at 2° from a": 3.3}, "hole_mass_within_layers_mₑ": 1.0, "hole_density_of_states_mass_mₑ": 1.7, "effective_density_of_valence_states_at_300_K_per_cm3": 5.8e+19, "valence_top_at": "near k = (0.08, 0.09, −0.02)", "distance_to_the_next_valence_band_eV": 1.21}, "structure": {"cell": {"a": 16.222, "b": 4.045, "c": 9.95, "beta": 125.04}, "sites": [["K", "4i", 0.1192, 0, 0.779], ["Ca", "2a", 0, 0, 0], ["Sn", "4i", 0.2881, 0, 0.6518], ["S", "4i", 0.2116, 0, 0.1709], ["S", "4i", 0.4711, 0, 0.7773]], "relaxed_in": "r²SCAN+rVV10", "starting_structure": "a calculated one from the Alexandria database"}, "ground_state": {"method": "r²SCAN+rVV10", "program": "dft", "energy_above_hull_meV_per_atom": 48, "magnetic_order": "none"}, "run_times": {"this_property": ["r²SCAN+rVV10 single point with band energies, 5 runs (9 atoms, 40 k-points): from 6 s (bands at 69 k-points) to 10 s (bands at 320 k-points) on 16 vCPUs (AMD EPYC), summing to 40 s.", "r²SCAN+rVV10 single point with band energies (9 atoms, 40 k-points, bands at 2 k-points): 9 s on 4 vCPUs (Intel Xeon).", "BoltzTraP2, band interpolation and Boltzmann transport (9 atoms, 2 bands, 540 irreducible k-points): 6 s on 4 vCPUs (AMD EPYC).", "Together these used 12 vCPU-minutes."]}}